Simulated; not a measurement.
{"formula": "TiS2", "space_group": "P6_3mc", "property": "infrared spectrum", "method": {"name": "r²SCAN+rVV10, from the harmonic vibrations at Γ and the Born charges, with the response to a field in r²SCAN", "program": "dft", "known_error": "In our tests of r²SCAN on 200 measured infrared and Raman lines of 41 crystals, half of the frequencies were within 1.6% and nine in ten within 7%, soft ones worst, but no intensity was compared with a measurement."}, "notes": ["By symmetry, the optical modes are 3E2, seen in Raman spectra alone; 2A1 + 2E1, seen in both Raman and infrared spectra; and 3B1, seen in neither.", "Only a few kinds of bond are examined in naming a mode's motion, so it may also stretch others.", "The lines are at their harmonic, transverse frequencies. Stability away from Γ wasn't calculated. Intensities are areas, averaged over directions and for a mole of the formula as it's written. A relative one has the largest as 100, and is null where symmetry forbids the line. Brackets give the direction of the field that is absorbed. Only the main shares of the kinetic energy are given."], "caution": "Some of these results are doubtful; see the notes after them.", "values": {"infrared_active_lines": 4, "strongest_line_cm-1": null}, "structure": {"cell": {"a": 3.411, "c": 11.697}, "sites": [["Ti", "2b", "1/3", "2/3", 0], ["S", "2a", 0, 0, 0.1205], ["S", "2b", "1/3", "2/3", 0.3801]], "relaxed_in": "r²SCAN+rVV10", "starting_structure": "a calculated one from the Open Quantum Materials Database"}, "ground_state": {"method": "r²SCAN+rVV10", "program": "dft", "energy_above_hull_meV_per_atom": 6, "magnetic_order": "none"}, "notes_on_the_results": {"notes": ["In r²SCAN+rVV10 the gap is only 0.23 eV, under the 0.3 eV that we ask of an infrared spectrum. So the spectrum's numbers are only as calculated, and none but the number of lines counts as a value.", "The Born charges, as means over directions and each element's atoms, are 5.93 for Ti and −2.97 for S. A line's dipole needn't follow from the mean Born charges, since their principal values run from 1.73 to 8.04 for Ti and from −4.02 to −0.80 for S.", "The remaining notes are on the crystal's structure and ground state.", "The crystal lies 6 meV per atom above another structure of this formula, one from the Materials Project in space group P-3m1.", "In r²SCAN+rVV10, a gap as narrow as this crystal's is often half the real one, or less."]}, "run_times": {"this_property": ["r²SCAN+rVV10 finite-difference Γ-point phonons with their ground state (6 atoms, 484 k-points): 38 s on 16 vCPUs (Intel Xeon).", "r²SCAN DFPT permittivity and Born charges with their ground state (6 atoms, 484 k-points, 1,296-point k-mesh for the density and further k-points of its own for the field's response): 38 s on 16 vCPUs (Intel Xeon).", "Together these used 20 vCPU-minutes."]}}